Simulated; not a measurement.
{"property": "core-level binding energies and their shifts (XPS)", "surface": "bare Ir(111)", "species": "SiHCl3 (trichlorosilane), adsorbed whole. Its Si is bonded to 1 Ir of the surface; 3 of its Cl are each bonded to 1 Ir of the surface.", "structure_from": "r²SCAN+rVV10 in our DFT code relaxed it, after a search with a learned potential. It's the lowest structure found in which the adsorbate stays whole, but the search also met a lower product of a reaction. In that functional it lies at -1.27 eV from the clean slab and the free adsorbate.", "series": ["Core levels after adsorption of the chlorosilanes on bare Ir(111), changing the number of Cl", "Core levels after adsorption of SiHCl3 on the close-packed faces of bare metals, changing the metal"], "slab": "The slab was cut from the bulk crystal, with 4 atomic layers. The lowest 2 are held at the bulk's places. Here its cell has 64 Ir, Si, H and 3 Cl in all, on 1.02 nm², which makes 0.98 of the added species per nm².", "definition": "A binding energy is the energy that takes one electron out of that atom's core shell, with the other electrons relaxed and the nuclei held, as in the main line of an X-ray photoelectron spectrum (XPS). It counts from the Fermi level. For a shift from a gas, the clean face's work function is added. A shift is this line less the other, so that a positive one is a higher binding energy. Its initial-state part is the change in the depth of the shell's Kohn–Sham level without a hole, and its final-state part is the rest, which is negative where the hole is better screened. Satellites, multiplets and vibrations are left out.", "method": "Plane-wave PAW DFT in VASP 6.6.1, in r²SCAN, RPBE and PBEsol, all on that one structure, with a cutoff of 450 eV, real-space projectors, Gaussian smearing of 0.15 eV, a shifted 3×3 mesh, and the Coulomb kernel cut off across the vacuum. The PAW files are Ir, Si_GW, H and Cl_GW. Each energy is the difference of two self-consistent total energies, with and without the hole (ΔSCF). The hole is spherical and has no spin, and the rest of the core is frozen. The runs have no spin. The electron goes to the Fermi level. Our own classical correction, for a charge and its mirror image with the calculated dipole, takes out the repulsion of the hole's periodic images. Charges are Bader's, from critic2, and count the hole's own. They're only a rough guide to a shift, since a hole makes its atom's basin swell, and the border between two atoms of one element moves easily. So a species' gain of Bader electrons overstates what the hole draws from the slab, most of all where its atom is bonded to the surface. A bond here is a distance within about 0.4 Å of the sum of two covalent radii.", "scale": "The calculation gives only differences, so each functional is made to match one measured line of each element, which no shift depends on: Si 2p3/2 at 107.1 eV in SiH4 gas (our estimate from the 107.3 eV that Ozaki et al., 2016 give for Si 2p, which we take for the doublet's centre); Cl 2p3/2 at 207.39 eV in HCl gas (as given by Beach, 1985); Ir 4f7/2 at 60.8 eV from the Fermi level in iridium (as given by the X-Ray Data Booklet).", "known_errors": "Our lab check was on faces of metals, clean and with atoms or small molecules. r²SCAN missed 19 measured shifts of the substrate's own top atoms by 0.07 eV on average, or 20% of their mean size (RPBE by 0.06 eV and PBEsol by 0.06 eV), and by 0.1 at most, and had the right sign in 15 of the 15 of 0.2 eV or more. It missed 34 binding energies by 0.20 eV on average, or 0.05% (RPBE by 0.26 eV and PBEsol by 0.27 eV), and by 0.7 at most. In a change of those from one species or surface to another it missed by 0.29 eV, or 23% of the changes' mean size. That met our own marks. It had no case like this one, with such a species on this sort of substrate, so these values' errors may be larger. On the molecules by which we chose the PAW files, r²SCAN's shifts differed on average from those of all-electron PySCF, whose whole core relaxes, by 0.18 eV for Si (7%; 6 molecules; 0.11 eV in the final-state part alone) and 0.09 eV for Cl (3%; 7 molecules; 0.03 eV in the final-state part alone). No all-electron calculation has tested the frozen core of Ir. In tests on Al, Cu or Ru, a line moved by 0.02 eV on average and 0.07 at most with the holes twice as far apart, at the same coverage (6 holes, in PBEsol); by 0.01 eV on average and 0.02 at most with a finer k-mesh (6 holes, in PBEsol); by 0.04 eV on average and 0.14 at most with a cutoff of 600 eV and exact projectors (6 holes, in r²SCAN). At the top of a tall species the holes' distance moved one by 0.11 eV. No thicker slab of a metal was tested. No shift of a surface species from a free molecule was checked against measurements, and such a one also has the error of the face's vacuum level. The lines are for this coverage, and include the field of the species in the other cells. In three PBEsol tests outside metals, a quarter of the coverage moved a line by 0.14 to 0.37 eV, or 14 to 27% of the species' change to the vacuum level. A line also depends on its structure: bonds 0.02 Å shorter moved one molecule's Hf 4f by 0.22 eV.", "substrate": {"about": "Its own lines are of a hole in a supercell of 64 atoms of the bulk crystal, at the slab's calculated lattice. The scales' crystals have lattices of their own, so even a pure metal's line can differ a little from the one that sets its scale.", "binding_energy_eV": {"Ir 4f7/2": {"r²SCAN": 60.81, "RPBE": 60.81, "PBEsol": 60.81}}, "clean_face's_work_function_eV": {"r²SCAN": 5.56, "RPBE": 5.35, "PBEsol": 5.64}, "work_function_with_the_species_in_r²SCAN_eV": 5.33}, "lines": [{"line": "Si 2p3/2", "atom": "Si1", "which_is": "Si in SiHCl3, bonded to H and 3 Cl, and to Ir of the surface", "atoms_like_it_with_itself": 1, "bond_lengths_ang": {"H": [1.47], "Cl": [2.35, 2.36, 2.36], "surface Ir": [2.3]}, "height_over_the_clean_face's_outermost_heavy_atom_ang": 2.3, "binding_energy_eV": {"r²SCAN": 100.88, "RPBE": 100.86, "PBEsol": 100.88}, "shifts": [{"from": "free SiHCl3's Si bonded to H and 3 Cl", "eV": {"r²SCAN": -3.1, "RPBE": -3.11, "PBEsol": -2.86}, "initial-state_part_in_r²SCAN_eV": -0.06, "final-state_part_in_r²SCAN_eV": -3.04}], "in_r²SCAN": {"bader_charge_without_and_with_the_hole_e": [2.16, 1.17], "species'_gain_of_bader_electrons_with_the_hole": 1.2, "correction_for_the_hole's_images_already_included_eV": -0.01}}, {"line": "Cl 2p3/2", "atom": "Cl2", "which_is": "Cl in SiHCl3, bonded to Si, and to Ir of the surface", "atoms_like_it_with_itself": 3, "bond_lengths_ang": {"Si": [2.36], "surface Ir": [2.44]}, "height_over_the_clean_face's_outermost_heavy_atom_ang": 2.5, "binding_energy_eV": {"r²SCAN": 198.28, "RPBE": 198.34, "PBEsol": 198.35}, "shifts": [{"from": "free SiHCl3's Cl bonded to Si", "eV": {"r²SCAN": -2.76, "RPBE": -2.82, "PBEsol": -2.6}, "initial-state_part_in_r²SCAN_eV": 0.53, "final-state_part_in_r²SCAN_eV": -3.29}], "in_r²SCAN": {"bader_charge_without_and_with_the_hole_e": [-0.55, -0.03], "species'_gain_of_bader_electrons_with_the_hole": 0.72, "correction_for_the_hole's_images_already_included_eV": -0.02}}, {"line": "Ir 4f7/2", "atom": "Ir3", "which_is": "surface Ir bonded to 9 Ir, and to Cl of the species", "atoms_like_it_with_itself": 3, "bond_lengths_ang": {"Ir": "2.71 to 2.74", "species Cl": [2.44]}, "height_over_the_clean_face's_outermost_heavy_atom_ang": 0.1, "binding_energy_eV": {"r²SCAN": 60.6, "RPBE": 60.59, "PBEsol": 60.61}, "shifts": [{"from": "the substrate's own line", "eV": {"r²SCAN": -0.21, "RPBE": -0.21, "PBEsol": -0.2}, "initial-state_part_in_r²SCAN_eV": -0.27, "final-state_part_in_r²SCAN_eV": 0.06}], "in_r²SCAN": {"bader_charge_without_and_with_the_hole_e": [0.08, -0.08], "correction_for_the_hole's_images_already_included_eV": 0.0}}, {"line": "Ir 4f7/2", "atom": "Ir4", "which_is": "surface Ir bonded to 9 Ir, and to Si of the species", "atoms_like_it_with_itself": 1, "bond_lengths_ang": {"Ir": "2.71 to 2.76", "species Si": [2.3]}, "height_over_the_clean_face's_outermost_heavy_atom_ang": 0.0, "binding_energy_eV": {"r²SCAN": 60.54, "RPBE": 60.54, "PBEsol": 60.52}, "shifts": [{"from": "the substrate's own line", "eV": {"r²SCAN": -0.27, "RPBE": -0.27, "PBEsol": -0.28}, "initial-state_part_in_r²SCAN_eV": -0.52, "final-state_part_in_r²SCAN_eV": 0.25}], "in_r²SCAN": {"bader_charge_without_and_with_the_hole_e": [-0.46, -0.6], "correction_for_the_hole's_images_already_included_eV": 0.0}}], "agreement_of_the_functionals": {"shifts_whose_sign_they_agree_on": 4, "shifts_whose_sign_they_disagree_on": 0, "their_mean_span": "0.12 eV, or 8% of the shifts' mean size"}, "clean_face's_top_atoms'_binding_energies_in_r²SCAN_eV": ["Ir bonded to 9 Ir, 0.0 Å deep: 60.34", "Ir bonded to 12 Ir, 2.2 Å deep: 60.96"], "structure": {"about": "In Å, with z along the outward normal. The atoms with lines are numbered, and the rest of the species and the slab's nearest atoms follow.", "cell_ang": [[10.844, 0.0, 0.0], [-5.422, 9.391, 0.0], [0.0, 0.0, 21.0]], "atoms": ["Si1 0.00 0.00 0.00", "Cl2 2.35 0.01 0.14", "Ir3 2.72 0.00 -2.27", "Ir4 0.00 0.00 -2.30", "H 0.00 0.00 1.47", "Cl -1.18 2.04 0.14", "Cl -1.18 -2.03 0.14", "Ir -1.35 2.35 -2.28", "Ir -1.35 -2.35 -2.28", "Ir 1.35 0.78 -4.52", "Ir 4.05 0.78 -4.50", "Ir -1.35 0.78 -4.51", "Ir 0.01 -1.56 -4.51", "Ir 2.71 -1.55 -4.51", "Ir 5.44 0.00 -2.35", "Ir 1.39 2.38 -2.37", "Ir 4.08 -2.36 -2.36", "Ir 4.08 2.36 -2.36", "Ir 1.38 -2.38 -2.37", "Ir -2.75 0.01 -2.37"]}, "run_times": ["the ground state of a slab in VASP, in PBEsol and then RPBE and then r²SCAN (69 atoms): 1,596 s on 16 vCPUs (Intel Xeon).", "a core hole of a slab in VASP, in PBEsol and then RPBE and then r²SCAN, 4 runs (69 atoms): 1,531 to 2,593 s each on 16 vCPUs (AMD EPYC, Intel Xeon)."]}